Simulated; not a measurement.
{"formula": "KPSe2S", "space_group": "Immm", "property": "effective masses", "method": {"name": "r²SCAN+rVV10 without spin–orbit coupling or phonons, as the bare bands' conductivity masses, averaged over each edge's carriers at 300 K", "program": "The DFT code and BoltzTraP2 26.3.1", "known_error": "In our tests against HSE06 with spin–orbit coupling, r²SCAN's mean masses were 8% off for the electrons of 12 semiconductors and 13% off for the holes of nine, which were mostly too light."}, "notes": ["A carrier's mass is the harmonic mean over directions.", "The distance to the next band is the least at one k-point, among the states within 0.1 eV of the edge.", "Coordinates of k are in the reciprocal axes of the conventional cell.", "The remaining notes are on the crystal's structure and ground state.", "The gap in r²SCAN+rVV10 is typically 20 to 30% too narrow, by our tests."], "values": {"electron_mass_mₑ": 0.72, "electron_masses_by_direction_mₑ": {"along a": 0.46, "along c": 0.59, "along b": 3.1}, "electron_density_of_states_mass_mₑ": 2.1, "effective_density_of_conduction_states_at_300_K_per_cm3": 7.4e+19, "conduction_bottom_at": "zone-boundary point k = (0, 0.5, 0.5)", "distance_to_the_next_conduction_band_eV": 0.25, "hole_mass_mₑ": 0.82, "hole_masses_by_direction_mₑ": {"along a": 0.33, "along c": 1.8, "along b": 11}, "hole_density_of_states_mass_mₑ": 2.8, "effective_density_of_valence_states_at_300_K_per_cm3": 1.2e+20, "valence_top_at": "near k = (0, 0, 0.3)", "distance_to_the_next_valence_band_eV": 0.2}, "structure": {"cell": {"a": 7.134, "b": 8.352, "c": 9.282}, "sites": [["K", "4g", 0, 0.2597, 0], ["P", "4i", 0, 0, 0.3413], ["Se", "8m", 0.2557, 0, 0.2232], ["S", "4h", 0, 0.1871, 0.5]], "relaxed_in": "r²SCAN+rVV10", "starting_structure": "a calculated one, made by putting other elements into a structure from the Materials Project or the Crystallography Open Database and relaxing it with the learned potential PET-OMat"}, "ground_state": {"method": "r²SCAN+rVV10", "program": "dft", "energy_above_hull_meV_per_atom": 22, "magnetic_order": "none"}, "run_times": {"this_property": ["r²SCAN+rVV10 single point with band energies, 3 runs (10 atoms, 45 k-points): from 14 s (bands at 1 k-point) to 18 s (bands at 23 k-points) on 4 vCPUs (Intel Xeon), summing to 50 s.", "r²SCAN+rVV10 single point with band energies, 4 runs (10 atoms, 45 k-points): from 8 s (bands at 254 k-points) to 18 s (bands at 320 k-points) on 16 vCPUs (Intel Xeon), summing to 53 s.", "BoltzTraP2, band interpolation and Boltzmann transport (10 atoms, 6 bands, 454 irreducible k-points): 13 s on 4 vCPUs (AMD EPYC).", "Together these used 18 vCPU-minutes."]}}